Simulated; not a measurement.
{"formula": "NaAg2IrCl6", "space_group": "R-3", "property": "electric field gradients and quadrupole couplings", "method": {"name": "r²SCAN", "program": "dft", "known_error": "These runs use's own PAW data, which differ from the ground state's."}, "notes": ["The gradients are for atoms at rest. Vzz is the tensor's principal value of largest size. A coupling is the size of eQVzz/h, for the isotope's tabulated quadrupole moment Q (Stone, IAEA, INDC(NDS)-0833, 2021).", "Spin–orbit coupling is left out, which can move the gradients at and beside Ir. In our tests it moved some heavy elements' by next to nothing, and Bi's in Bi₂Se₃ by over half.", "The remaining notes are on the crystal's structure and ground state.", "r²SCAN puts Cu's and Ag's filled d levels too high, so such a compound's gap is typically 1 to 2 eV too narrow, and can close."], "structure": {"cell": {"a": 6.692, "c": 17.795}, "sites": [["Na", "3a", 0, 0, 0], ["Ag", "6c", 0, 0, 0.2013], ["Ir", "3b", 0, 0, 0.5], ["Cl", "18f", 0.0239, 0.3001, 0.5756]], "relaxed_in": "r²SCAN", "starting_structure": "a calculated one from the Alexandria database"}, "values": {"sites": {"Na": {"Vzz_1e21_V_per_m2": -0.055, "asymmetry": 0.0, "isotope": "23Na", "quadrupole_coupling_size_MHz": 0.139, "highest_NQR_line_MHz": 0.069}, "Ag": {"Vzz_1e21_V_per_m2": 7.21, "asymmetry": 0.0}, "Ir": {"Vzz_1e21_V_per_m2": -0.63, "asymmetry": 0.0, "Vzz_axis": "along c", "isotope": "191Ir", "quadrupole_coupling_size_MHz": 12.3, "highest_NQR_line_MHz": 6.17}, "Cl": {"Vzz_1e21_V_per_m2": 17.3, "asymmetry": 0.38, "isotope": "35Cl", "quadrupole_coupling_size_MHz": 34.2, "highest_NQR_line_MHz": 17.5}}}, "ground_state": {"method": "r²SCAN", "program": "dft", "energy_above_hull_meV_per_atom": 22, "magnetic_order": "none"}, "notes_on_the_results": {"notes": ["By Löwdin's projections in the DFT code, Ir's d orbitals hold 7.63 electrons, and dxy + dx²−y² − (dxz + dyz)/2 − dz² is −0.01, with z along the axis of Vzz. These counts move charge from anions to cations, so they compare only between sites with like neighbours, and to about 0.03 electron. A positive imbalance makes Vzz more positive, but uneven p orbitals, which aren't counted, often outweigh it.", "The gradient at Ir is less sure than the known error says."]}, "run_times": {"this_property": ["r²SCAN single point with electric field gradients (10 atoms, 6×6×6 k-mesh): 38 s on 4 vCPUs (Intel Xeon).", "r²SCAN single point (10 atoms, 6×6×6 k-mesh): 18 s on 4 vCPUs (Intel Xeon).", "Together these used 3.7 vCPU-minutes."]}}